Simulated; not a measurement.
{"material": "amorphous La₀.₉Zr₀.₁O₀.₉₄N₀.₄ on GaN", "family": "amorphous insulators on GaN and silicon carbide", "design": {"channel": "GaN", "host": "La", "guest": "Zr", "share": 0.1, "nitrogen": 0.3}, "what": "one periodic stack of amorphous La₀.₉Zr₀.₁O₀.₉₄N₀.₄ and GaN(0001), with two interfaces", "formula": "Ga120La37Zr4H18N139O44", "method": "Quenched from the melt with the learned potential PET-MAD, and partly relaxed in r²SCAN with the channel's inner planes held. The barriers use this stack's line-up, HSE06 edges for the channel, and dielectric-dependent PBE0 edges for the vibrating glass. The channel is two mirrored halves, whose backs are capped with hydrogen and face each other across a gap.", "check_against_measurements": {"summary": "Barriers for holes were compared with 18 photoemission values from three groups, mostly of simple oxides on GaN. A change of insulator within one group's values was 0.63 eV off, against 1.03 eV for predicting no change, but among the metal oxides alone it was hardly better than predicting no change. Barriers for electrons failed the same check (1.6 eV off, no better than no change), and oxynitrides, the interface's own dipole and the other properties are unchecked.", "properties": {"barrier for holes": {"bar": "missed, with an error in a change of 0.63 eV, where 0.5 was allowed and predicting no change gives 1.03", "least_change_taken_as_resolved": "0.65 eV"}}, "failed": {"barrier for electrons": "an error in a change of 1.63 eV, against a bar of 0.50 and 1.60 for predicting no change"}}, "known_limit": "Against 12 measured cases on GaN and SiC, ten of this method's conduction edges were within about 0.8 eV, as often high as low. MgO's was about 3 eV too low, and that of an oxide of Al and Ti 1.5 eV too high. So a change in the barrier for electrons between insulators was no better than predicting none.", "caveats": ["By our own rule, a cell is partly crystallised if its cations' strongest Bragg peak is over half a perfect crystal's. Glassy ones have 0.15 to 0.4 of it, and some lie between.", "The hybrid's gaps of these glasses can miss those of real films by about 2 eV either way. Silica's is 9.9 eV against a measured 8.9 (Afanas'ev and Stesmans, 2000), and MgO's barriers on GaN are 2.3 eV for holes and 0.1 for electrons, against a measured 1.2 and 2.8 (Supardan and colleagues, 2019)."], "against_photoemission": "This very pair wasn't compared. In the check's La₂O₃ on GaN, the barrier for holes is 0.97 eV below one group's measured value. Nitrogen moves the valence edge, and this design may miss by another amount.", "quench_ps": 13.8, "partly_crystallised": false, "strongest_bragg_peak_of_the_cations": 0.296, "barriers_ev": {"electrons": 0.831, "holes": -0.84}, "r2scan_gap_at_one_k_point_ev": 1.121, "largest_force_left_ev_angstrom": 0.191, "structure_from_learned_potential": {"lattice_angstrom": [[9.567, 5.524, 0.0], [-9.567, 5.524, 0.0], [0.0, 0.0, 49.524]], "sites_fractional": [["Ga", 0.9945, 0.4957, 0.557], ["Ga", 0.1879, 0.8344, 0.5648], ["Ga", 0.0059, 0.0124, 0.5709], ["Ga", 0.1654, 0.3533, 0.5711], ["Ga", 0.3315, 0.683, 0.5649], ["Ga", 0.3325, 0.1613, 0.5675], ["Ga", 0.4935, 0.4934, 0.57], ["Ga", 0.6663, 0.825, 0.5667], ["Ga", 0.4814, 0.9786, 0.5628], ["Ga", 0.6622, 0.3279, 0.5696], ["Ga", 0.8423, 0.6695, 0.5663], ["Ga", 0.8184, 0.1523, 0.5666], ["N", 0.1592, 0.6604, 0.5503], ["N", 0.3328, 0.0047, 0.5501], ["N", 0.1705, 0.1801, 0.5566], ["N", 0.3336, 0.5108, 0.5549], ["N", 0.5078, 0.8303, 0.5509], ["N", 0.4989, 0.3303, 0.555], ["N", 0.6685, 0.6594, 0.5548], ["N", 0.8343, 0.9948, 0.5546], ["N", 0.6542, 0.1574, 0.5547], ["N", 0.8264, 0.4945, 0.5533], ["N", 0.0135, 0.8419, 0.5561], ["N", 0.9889, 0.324, 0.5541], ["Ga", 0.1678, 0.6678, 0.5115], ["Ga", 0.3334, 0.0019, 0.5121], ["Ga", 0.1674, 0.1686, 0.5159], ["Ga", 0.3338, 0.5009, 0.5152], ["Ga", 0.5019, 0.8329, 0.5125], ["Ga", 0.4996, 0.3329, 0.5152], ["Ga", 0.6657, 0.665, 0.5149], ["Ga", 0.8337, 0.9985, 0.5147], ["Ga", 0.6651, 0.1664, 0.5145], ["Ga", 0.8293, 0.4991, 0.5131], ["Ga", 0.0024, 0.836, 0.5152], ["Ga", 0.9997, 0.3293, 0.5135], ["N", 0.0, 0.5, 0.5012], ["N", 0.1667, 0.8333, 0.5012], ["N", 0.0, 0.0, 0.5012], ["N", 0.1667, 0.3333, 0.5012], ["N", 0.3333, 0.6667, 0.5012], ["N", 0.3333, 0.1667, 0.5012], ["N", 0.5, 0.5, 0.5012], ["N", 0.6667, 0.8333, 0.5012], ["N", 0.5, 0.0, 0.5012], ["N", 0.6667, 0.3333, 0.5012], ["N", 0.8333, 0.6667, 0.5012], ["N", 0.8333, 0.1667, 0.5012], ["Ga", 0.0, 0.5, 0.4617], ["Ga", 0.1667, 0.8333, 0.4617], ["Ga", 0.0, 0.0, 0.4617], ["Ga", 0.1667, 0.3333, 0.4617], ["Ga", 0.3333, 0.6667, 0.4617], ["Ga", 0.3333, 0.1667, 0.4617], ["Ga", 0.5, 0.5, 0.4617], ["Ga", 0.6667, 0.8333, 0.4617], ["Ga", 0.5, 0.0, 0.4617], ["Ga", 0.6667, 0.3333, 0.4617], ["Ga", 0.8333, 0.6667, 0.4617], ["Ga", 0.8333, 0.1667, 0.4617], ["N", 0.1667, 0.6667, 0.4487], ["N", 0.3333, 1.0, 0.4487], ["N", 0.1667, 0.1667, 0.4487], ["N", 0.3333, 0.5, 0.4487], ["N", 0.5, 0.8333, 0.4487], ["N", 0.5, 0.3333, 0.4487], ["N", 0.6667, 0.6667, 0.4487], ["N", 0.8333, 1.0, 0.4487], ["N", 0.6667, 0.1667, 0.4487], ["N", 0.8333, 0.5, 0.4487], ["N", 0.0, 0.8333, 0.4487], ["N", 1.0, 0.3333, 0.4487], ["Ga", 0.1667, 0.6667, 0.4092], ["Ga", 0.3333, 1.0, 0.4092], ["Ga", 0.1667, 0.1667, 0.4092], ["Ga", 0.3333, 0.5, 0.4092], ["Ga", 0.5, 0.8333, 0.4092], ["Ga", 0.5, 0.3333, 0.4092], ["Ga", 0.6667, 0.6667, 0.4092], ["Ga", 0.8333, 1.0, 0.4092], ["Ga", 0.6667, 0.1667, 0.4092], ["Ga", 0.8333, 0.5, 0.4092], ["Ga", 0.0, 0.8333, 0.4092], ["Ga", 1.0, 0.3333, 0.4092], ["N", 0.0, 0.5, 0.3963], ["N", 0.1667, 0.8333, 0.3963], ["N", 0.0, 0.0, 0.3963], ["N", 0.1667, 0.3333, 0.3963], ["N", 0.3333, 0.6667, 0.3963], ["N", 0.3333, 0.1667, 0.3963], ["N", 0.5, 0.5, 0.3963], ["N", 0.6667, 0.8333, 0.3963], ["N", 0.5, 0.0, 0.3963], ["N", 0.6667, 0.3333, 0.3963], ["N", 0.8333, 0.6667, 0.3963], ["N", 0.8333, 0.1667, 0.3963], ["Ga", 0.0, 0.5, 0.3568], ["Ga", 0.1667, 0.8333, 0.3568], ["Ga", 0.0, 0.0, 0.3568], ["Ga", 0.1667, 0.3333, 0.3568], ["Ga", 0.3333, 0.6667, 0.3568], ["Ga", 0.3333, 0.1667, 0.3568], ["Ga", 0.5, 0.5, 0.3568], ["Ga", 0.6667, 0.8333, 0.3568], ["Ga", 0.5, 0.0, 0.3568], ["Ga", 0.6667, 0.3333, 0.3568], ["Ga", 0.8333, 0.6667, 0.3568], ["Ga", 0.8333, 0.1667, 0.3568], ["N", 0.1667, 0.6667, 0.3439], ["N", 0.3333, 1.0, 0.3439], ["N", 0.1667, 0.1667, 0.3439], ["N", 0.3333, 0.5, 0.3439], ["N", 0.5, 0.8333, 0.3439], ["N", 0.5, 0.3333, 0.3439], ["N", 0.6667, 0.6667, 0.3439], ["N", 0.8333, 1.0, 0.3439], ["N", 0.6667, 0.1667, 0.3439], ["N", 0.8333, 0.5, 0.3439], ["N", 0.0, 0.8333, 0.3439], ["N", 1.0, 0.3333, 0.3439], ["H", 0.3333, 1.0, 0.3233], ["H", 0.1667, 0.1667, 0.3233], ["H", 0.3333, 0.5, 0.3233], ["H", 0.5, 0.8333, 0.3233], ["H", 0.6667, 0.6667, 0.3233], ["H", 0.6667, 0.1667, 0.3233], ["H", 0.8333, 0.5, 0.3233], ["H", 0.0, 0.8333, 0.3233], ["H", 1.0, 0.3333, 0.3233], ["Ga", 0.0004, 0.4982, 0.0065], ["Ga", 0.1702, 0.8382, 0.9999], ["Ga", 0.9946, 0.9961, 0.9992], ["Ga", 0.1727, 0.3318, 0.0007], ["Ga", 0.3301, 0.6645, 0.0005], ["Ga", 0.3348, 0.1679, 0.0069], ["Ga", 0.5062, 0.5085, 0.9989], ["Ga", 0.6691, 0.8357, 0.0083], ["Ga", 0.5111, 0.0049, 0.9974], ["Ga", 0.6642, 0.3287, 0.9986], ["Ga", 0.8383, 0.6672, 0.9977], ["Ga", 0.8402, 0.1783, 0.9982], ["N", 0.1659, 0.6696, 0.0135], ["N", 0.3426, 0.0027, 0.0124], ["N", 0.1632, 0.1597, 0.0137], ["N", 0.3378, 0.5023, 0.0131], ["N", 0.4988, 0.8335, 0.0126], ["N", 0.5016, 0.3385, 0.0125], ["N", 0.6747, 0.67, 0.0134], ["N", 0.8346, 0.0076, 0.0131], ["N", 0.6698, 0.1678, 0.0129], ["N", 0.8309, 0.4971, 0.0122], ["N", 0.0011, 0.8334, 0.0126], ["N", 0.0089, 0.3361, 0.0142], ["Ga", 0.1675, 0.6681, 0.0534], ["Ga", 0.3349, 0.9989, 0.0529], ["Ga", 0.1648, 0.1655, 0.0534], ["Ga", 0.3341, 0.5001, 0.0524], ["Ga", 0.4981, 0.8339, 0.0531], ["Ga", 0.502, 0.3357, 0.0529], ["Ga", 0.6678, 0.6651, 0.0533], ["Ga", 0.8359, 0.0035, 0.0532], ["Ga", 0.667, 0.1665, 0.052], ["Ga", 0.8315, 0.4997, 0.0527], ["Ga", 0.9997, 0.8331, 0.052], ["Ga", 0.0008, 0.3322, 0.0535], ["N", 0.0, 0.5, 0.0654], ["N", 0.1667, 0.8333, 0.0654], ["N", 0.0, 0.0, 0.0654], ["N", 0.1667, 0.3333, 0.0654], ["N", 0.3333, 0.6667, 0.0654], ["N", 0.3333, 0.1667, 0.0654], ["N", 0.5, 0.5, 0.0654], ["N", 0.6667, 0.8333, 0.0654], ["N", 0.5, 0.0, 0.0654], ["N", 0.6667, 0.3333, 0.0654], ["N", 0.8333, 0.6667, 0.0654], ["N", 0.8333, 0.1667, 0.0654], ["Ga", 0.0, 0.5, 0.1049], ["Ga", 0.1667, 0.8333, 0.1049], ["Ga", 0.0, 0.0, 0.1049], ["Ga", 0.1667, 0.3333, 0.1049], ["Ga", 0.3333, 0.6667, 0.1049], ["Ga", 0.3333, 0.1667, 0.1049], ["Ga", 0.5, 0.5, 0.1049], ["Ga", 0.6667, 0.8333, 0.1049], ["Ga", 0.5, 0.0, 0.1049], ["Ga", 0.6667, 0.3333, 0.1049], ["Ga", 0.8333, 0.6667, 0.1049], ["Ga", 0.8333, 0.1667, 0.1049], ["N", 0.1667, 0.6667, 0.1178], ["N", 0.3333, 1.0, 0.1178], ["N", 0.1667, 0.1667, 0.1178], ["N", 0.3333, 0.5, 0.1178], ["N", 0.5, 0.8333, 0.1178], ["N", 0.5, 0.3333, 0.1178], ["N", 0.6667, 0.6667, 0.1178], ["N", 0.8333, 1.0, 0.1178], ["N", 0.6667, 0.1667, 0.1178], ["N", 0.8333, 0.5, 0.1178], ["N", 0.0, 0.8333, 0.1178], ["N", 1.0, 0.3333, 0.1178], ["Ga", 0.1667, 0.6667, 0.1573], ["Ga", 0.3333, 1.0, 0.1573], ["Ga", 0.1667, 0.1667, 0.1573], ["Ga", 0.3333, 0.5, 0.1573], ["Ga", 0.5, 0.8333, 0.1573], ["Ga", 0.5, 0.3333, 0.1573], ["Ga", 0.6667, 0.6667, 0.1573], ["Ga", 0.8333, 1.0, 0.1573], ["Ga", 0.6667, 0.1667, 0.1573], ["Ga", 0.8333, 0.5, 0.1573], ["Ga", 0.0, 0.8333, 0.1573], ["Ga", 1.0, 0.3333, 0.1573], ["N", 0.0, 0.5, 0.1703], ["N", 0.1667, 0.8333, 0.1703], ["N", 0.0, 0.0, 0.1703], ["N", 0.1667, 0.3333, 0.1703], ["N", 0.3333, 0.6667, 0.1703], ["N", 0.3333, 0.1667, 0.1703], ["N", 0.5, 0.5, 0.1703], ["N", 0.6667, 0.8333, 0.1703], ["N", 0.5, 0.0, 0.1703], ["N", 0.6667, 0.3333, 0.1703], ["N", 0.8333, 0.6667, 0.1703], ["N", 0.8333, 0.1667, 0.1703], ["Ga", 0.0, 0.5, 0.2098], ["Ga", 0.1667, 0.8333, 0.2098], ["Ga", 0.0, 0.0, 0.2098], ["Ga", 0.1667, 0.3333, 0.2098], ["Ga", 0.3333, 0.6667, 0.2098], ["Ga", 0.3333, 0.1667, 0.2098], ["Ga", 0.5, 0.5, 0.2098], ["Ga", 0.6667, 0.8333, 0.2098], ["Ga", 0.5, 0.0, 0.2098], ["Ga", 0.6667, 0.3333, 0.2098], ["Ga", 0.8333, 0.6667, 0.2098], ["Ga", 0.8333, 0.1667, 0.2098], ["N", 0.1667, 0.6667, 0.2227], ["N", 0.3333, 1.0, 0.2227], ["N", 0.1667, 0.1667, 0.2227], ["N", 0.3333, 0.5, 0.2227], ["N", 0.5, 0.8333, 0.2227], ["N", 0.5, 0.3333, 0.2227], ["N", 0.6667, 0.6667, 0.2227], ["N", 0.8333, 1.0, 0.2227], ["N", 0.6667, 0.1667, 0.2227], ["N", 0.8333, 0.5, 0.2227], ["N", 0.0, 0.8333, 0.2227], ["N", 1.0, 0.3333, 0.2227], ["H", 0.3333, 1.0, 0.2433], ["H", 0.1667, 0.1667, 0.2433], ["H", 0.3333, 0.5, 0.2433], ["H", 0.5, 0.8333, 0.2433], ["H", 0.6667, 0.6667, 0.2433], ["H", 0.6667, 0.1667, 0.2433], ["H", 0.8333, 0.5, 0.2433], ["H", 0.0, 0.8333, 0.2433], ["H", 1.0, 0.3333, 0.2433], ["O", 0.4102, 0.0883, 0.8594], ["La", 0.4888, 0.1114, 0.8071], ["La", 0.0168, 0.1775, 0.9342], ["O", 0.7731, 0.0598, 0.9142], ["La", 0.8087, 0.9803, 0.6319], ["La", 0.7662, 0.8449, 0.7945], ["N", 0.8699, 0.2341, 0.9623], ["La", 0.6493, 0.3911, 0.7507], ["O", 0.6338, 0.3037, 0.9623], ["O", 0.2194, 0.2427, 0.6739], ["O", 0.8628, 0.5504, 0.86], ["La", 0.2947, 0.0658, 0.6918], ["N", 0.1583, 0.8508, 0.6659], ["N", 0.3311, 0.187, 0.7982], ["O", 0.3074, 0.661, 0.9641], ["O", 0.5853, 0.3823, 0.7043], ["O", 0.9777, 0.1125, 0.79], ["O", 0.8768, 0.217, 0.6577], ["N", 0.0118, 0.0259, 0.6099], ["N", 0.1531, 0.4012, 0.6082], ["La", 0.6176, 0.0154, 0.734], ["O", 0.5412, 0.0015, 0.96], ["O", 0.4721, 0.6736, 0.7155], ["La", 0.1055, 0.0224, 0.816], ["O", 0.8505, 0.7731, 0.6554], ["N", 0.1356, 0.3721, 0.7294], ["O", 0.9668, 0.8233, 0.7848], ["La", 0.6835, 0.8336, 0.9348], ["O", 0.3193, 0.6403, 0.8545], ["La", 0.6672, 0.4862, 0.9307], ["O", 0.6014, 0.8662, 0.7691], ["O", 0.9549, 0.9766, 0.9629], ["La", 0.9994, 0.487, 0.8988], ["N", 0.8998, 0.5162, 0.7613], ["O", 0.1958, 0.3081, 0.9653], ["O", 0.4845, 0.8596, 0.6505], ["N", 0.0779, 0.6371, 0.7086], ["N", 0.1388, 0.7596, 0.9007], ["La", 0.1665, 0.4216, 0.8351], ["La", 0.7069, 0.2949, 0.6806], ["La", 0.0744, 0.8617, 0.6212], ["O", 0.7742, 0.9798, 0.7027], ["N", 0.3327, 0.8306, 0.5917], ["La", 0.8969, 0.5812, 0.8081], ["O", 0.8796, 0.6642, 0.6026], ["O", 0.4092, 0.4152, 0.8481], ["N", 0.7557, 0.3429, 0.91], ["O", 0.619, 0.1724, 0.7673], ["O", 0.132, 0.394, 0.9123], ["O", 0.8781, 0.734, 0.7119], ["La", 0.6841, 0.5405, 0.6295], ["O", 0.4299, 0.4081, 0.7461], ["O", 0.8631, 0.5046, 0.6575], ["La", 0.2848, 0.8293, 0.8621], ["O", 0.3189, 0.1038, 0.6045], ["La", 0.3254, 0.7609, 0.6897], ["La", 0.3433, 0.8297, 0.9341], ["N", 0.6099, 0.6005, 0.791], ["La", 0.196, 0.2383, 0.7608], ["La", 0.4362, 0.6157, 0.7639], ["O", 0.5384, 0.5506, 0.9629], ["La", 0.0217, 0.8445, 0.9347], ["La", 0.4903, 0.046, 0.6241], ["La", 0.8689, 0.0864, 0.8647], ["La", 0.3929, 0.4346, 0.7001], ["O", 0.6415, 0.8074, 0.6043], ["O", 0.1472, 0.0476, 0.73], ["La", 0.9267, 0.3648, 0.6223], ["O", 0.7211, 0.1181, 0.8316], ["N", 0.4725, 0.73, 0.9123], ["La", 0.2467, 0.2606, 0.6251], ["O", 0.088, 0.0431, 0.9045], ["O", 0.5191, 0.5868, 0.662], ["Zr", 0.9725, 0.6888, 0.68], ["O", 0.7904, 0.1384, 0.604], ["O", 0.4494, 0.4204, 0.9042], ["N", 0.9799, 0.4296, 0.8144], ["N", 0.8237, 0.2796, 0.7184], ["La", 0.7208, 0.3091, 0.8571], ["O", 0.1082, 0.176, 0.8505], ["La", 0.3001, 0.2097, 0.8779], ["La", 0.8501, 0.2377, 0.7908], ["Zr", 0.471, 0.4045, 0.8101], ["La", 0.5151, 0.6244, 0.875], ["La", 0.0494, 0.8045, 0.7434], ["O", 0.1124, 0.8307, 0.8373], ["La", 0.337, 0.4988, 0.937], ["O", 0.1922, 0.8632, 0.9636], ["O", 0.6888, 0.3334, 0.6071], ["O", 0.8466, 0.8825, 0.841], ["La", 0.697, 0.756, 0.693], ["Zr", 0.7088, 0.1903, 0.9389], ["O", 0.299, 0.4366, 0.7955], ["La", 0.9293, 0.7717, 0.8715], ["O", 0.8467, 0.658, 0.9611], ["N", 0.75, 0.7182, 0.9051], ["N", 0.4691, 0.4706, 0.6077], ["N", 0.6331, 0.3495, 0.8146], ["La", 0.9859, 0.1884, 0.6972], ["O", 0.4863, 0.1559, 0.6608], ["La", 0.4216, 0.6493, 0.6244], ["N", 0.3975, 0.9494, 0.7152], ["O", 0.9444, 0.3153, 0.8672], ["Zr", 0.9981, 0.4585, 0.7318]]}, "structure_after_r2scan": {"lattice_angstrom": [[9.567, 5.524, 0.0], [-9.567, 5.524, 0.0], [0.0, 0.0, 49.524]], "sites_fractional": [["Ga", 0.9936, 0.4962, 0.5572], ["Ga", 0.1873, 0.8358, 0.5654], ["Ga", 0.0025, 0.014, 0.5711], ["Ga", 0.1648, 0.3542, 0.5711], ["Ga", 0.3306, 0.6842, 0.5648], ["Ga", 0.3292, 0.1606, 0.5674], ["Ga", 0.4924, 0.4927, 0.5697], ["Ga", 0.664, 0.8255, 0.5665], ["Ga", 0.4821, 0.9807, 0.5644], ["Ga", 0.6613, 0.3278, 0.5694], ["Ga", 0.838, 0.6672, 0.5658], ["Ga", 0.8187, 0.1541, 0.5662], ["N", 0.1578, 0.6611, 0.5504], ["N", 0.333, 0.0049, 0.5504], ["N", 0.1684, 0.1802, 0.5563], ["N", 0.3328, 0.5117, 0.5548], ["N", 0.5064, 0.8321, 0.5509], ["N", 0.4972, 0.3291, 0.5548], ["N", 0.6666, 0.6602, 0.5543], ["N", 0.832, 0.995, 0.5541], ["N", 0.6539, 0.1581, 0.5545], ["N", 0.8257, 0.4945, 0.5527], ["N", 0.0117, 0.8418, 0.5566], ["N", 0.9891, 0.3254, 0.5537], ["Ga", 0.1676, 0.6679, 0.5118], ["Ga", 0.3338, 0.0019, 0.5126], ["Ga", 0.1671, 0.1687, 0.5161], ["Ga", 0.3337, 0.5013, 0.5153], ["Ga", 0.5018, 0.8336, 0.5128], ["Ga", 0.4994, 0.3326, 0.5154], ["Ga", 0.6653, 0.6652, 0.5149], ["Ga", 0.8334, 0.9984, 0.5148], ["Ga", 0.6643, 0.1659, 0.5148], ["Ga", 0.8293, 0.499, 0.5132], ["Ga", 0.0028, 0.8364, 0.5157], ["Ga", 0.9996, 0.3295, 0.5137], ["N", 0.0, 0.5, 0.5012], ["N", 0.1667, 0.8333, 0.5012], ["N", 0.0, 0.0, 0.5012], ["N", 0.1667, 0.3333, 0.5012], ["N", 0.3333, 0.6667, 0.5012], ["N", 0.3333, 0.1667, 0.5012], ["N", 0.5, 0.5, 0.5012], ["N", 0.6667, 0.8333, 0.5012], ["N", 0.5, 0.0, 0.5012], ["N", 0.6667, 0.3333, 0.5012], ["N", 0.8333, 0.6667, 0.5012], ["N", 0.8333, 0.1667, 0.5012], ["Ga", 0.0, 0.5, 0.4617], ["Ga", 0.1667, 0.8333, 0.4617], ["Ga", 0.0, 0.0, 0.4617], ["Ga", 0.1667, 0.3333, 0.4617], ["Ga", 0.3333, 0.6667, 0.4617], ["Ga", 0.3333, 0.1667, 0.4617], ["Ga", 0.5, 0.5, 0.4617], ["Ga", 0.6667, 0.8333, 0.4617], ["Ga", 0.5, 0.0, 0.4617], ["Ga", 0.6667, 0.3333, 0.4617], ["Ga", 0.8333, 0.6667, 0.4617], ["Ga", 0.8333, 0.1667, 0.4617], ["N", 0.1667, 0.6667, 0.4487], ["N", 0.3333, 1.0, 0.4487], ["N", 0.1667, 0.1667, 0.4487], ["N", 0.3333, 0.5, 0.4487], ["N", 0.5, 0.8333, 0.4487], ["N", 0.5, 0.3333, 0.4487], ["N", 0.6667, 0.6667, 0.4487], ["N", 0.8333, 1.0, 0.4487], ["N", 0.6667, 0.1667, 0.4487], ["N", 0.8333, 0.5, 0.4487], ["N", 0.0, 0.8333, 0.4487], ["N", 1.0, 0.3333, 0.4487], ["Ga", 0.1667, 0.6667, 0.4092], ["Ga", 0.3333, 1.0, 0.4092], ["Ga", 0.1667, 0.1667, 0.4092], ["Ga", 0.3333, 0.5, 0.4092], ["Ga", 0.5, 0.8333, 0.4092], ["Ga", 0.5, 0.3333, 0.4092], ["Ga", 0.6667, 0.6667, 0.4092], ["Ga", 0.8333, 1.0, 0.4092], ["Ga", 0.6667, 0.1667, 0.4092], ["Ga", 0.8333, 0.5, 0.4092], ["Ga", 0.0, 0.8333, 0.4092], ["Ga", 1.0, 0.3333, 0.4092], ["N", 0.0, 0.5, 0.3963], ["N", 0.1667, 0.8333, 0.3963], ["N", 0.0, 0.0, 0.3963], ["N", 0.1667, 0.3333, 0.3963], ["N", 0.3333, 0.6667, 0.3963], ["N", 0.3333, 0.1667, 0.3963], ["N", 0.5, 0.5, 0.3963], ["N", 0.6667, 0.8333, 0.3963], ["N", 0.5, 0.0, 0.3963], ["N", 0.6667, 0.3333, 0.3963], ["N", 0.8333, 0.6667, 0.3963], ["N", 0.8333, 0.1667, 0.3963], ["Ga", 0.0, 0.5, 0.3568], ["Ga", 0.1667, 0.8333, 0.3568], ["Ga", 0.0, 0.0, 0.3568], ["Ga", 0.1667, 0.3333, 0.3568], ["Ga", 0.3333, 0.6667, 0.3568], ["Ga", 0.3333, 0.1667, 0.3568], ["Ga", 0.5, 0.5, 0.3568], ["Ga", 0.6667, 0.8333, 0.3568], ["Ga", 0.5, 0.0, 0.3568], ["Ga", 0.6667, 0.3333, 0.3568], ["Ga", 0.8333, 0.6667, 0.3568], ["Ga", 0.8333, 0.1667, 0.3568], ["N", 0.1667, 0.6667, 0.3439], ["N", 0.3333, 1.0, 0.3439], ["N", 0.1667, 0.1667, 0.3439], ["N", 0.3333, 0.5, 0.3439], ["N", 0.5, 0.8333, 0.3439], ["N", 0.5, 0.3333, 0.3439], ["N", 0.6667, 0.6667, 0.3439], ["N", 0.8333, 1.0, 0.3439], ["N", 0.6667, 0.1667, 0.3439], ["N", 0.8333, 0.5, 0.3439], ["N", 0.0, 0.8333, 0.3439], ["N", 1.0, 0.3333, 0.3439], ["H", 0.3333, 1.0, 0.3233], ["H", 0.1667, 0.1667, 0.3233], ["H", 0.3333, 0.5, 0.3233], ["H", 0.5, 0.8333, 0.3233], ["H", 0.6667, 0.6667, 0.3233], ["H", 0.6667, 0.1667, 0.3233], ["H", 0.8333, 0.5, 0.3233], ["H", 0.0, 0.8333, 0.3233], ["H", 1.0, 0.3333, 0.3233], ["Ga", 0.9856, 0.4722, 0.9969], ["Ga", 0.1698, 0.8336, 0.9993], ["Ga", 0.9951, 0.9969, 0.999], ["Ga", 0.1771, 0.3353, 0.0009], ["Ga", 0.3278, 0.6647, 0.9997], ["Ga", 0.3354, 0.1663, 0.0058], ["Ga", 0.5074, 0.5112, 0.9985], ["Ga", 0.6687, 0.8348, 0.008], ["Ga", 0.5133, 0.0064, 0.9978], ["Ga", 0.6631, 0.3321, 0.9991], ["Ga", 0.843, 0.6655, 0.9981], ["Ga", 0.845, 0.1861, 0.9994], ["N", 0.156, 0.6578, 0.0112], ["N", 0.3433, 0.0017, 0.0126], ["N", 0.1653, 0.1604, 0.0132], ["N", 0.3412, 0.5063, 0.0132], ["N", 0.4988, 0.8337, 0.0127], ["N", 0.4993, 0.3391, 0.0127], ["N", 0.6778, 0.6711, 0.0135], ["N", 0.8336, 0.0087, 0.0127], ["N", 0.6705, 0.1703, 0.0133], ["N", 0.8325, 0.4946, 0.0122], ["N", 0.0037, 0.8357, 0.0126], ["N", 0.0145, 0.3339, 0.0156], ["Ga", 0.1632, 0.6638, 0.0511], ["Ga", 0.3347, 0.9987, 0.0525], ["Ga", 0.1651, 0.166, 0.0528], ["Ga", 0.3343, 0.5009, 0.0521], ["Ga", 0.4974, 0.8334, 0.0528], ["Ga", 0.5017, 0.3357, 0.0526], ["Ga", 0.6684, 0.665, 0.053], ["Ga", 0.8357, 0.0041, 0.0528], ["Ga", 0.6671, 0.1671, 0.0521], ["Ga", 0.8342, 0.4992, 0.0515], ["Ga", 0.0002, 0.8332, 0.0518], ["Ga", 0.0019, 0.3346, 0.0534], ["N", 0.0, 0.5, 0.0654], ["N", 0.1667, 0.8333, 0.0654], ["N", 0.0, 0.0, 0.0654], ["N", 0.1667, 0.3333, 0.0654], ["N", 0.3333, 0.6667, 0.0654], ["N", 0.3333, 0.1667, 0.0654], ["N", 0.5, 0.5, 0.0654], ["N", 0.6667, 0.8333, 0.0654], ["N", 0.5, 0.0, 0.0654], ["N", 0.6667, 0.3333, 0.0654], ["N", 0.8333, 0.6667, 0.0654], ["N", 0.8333, 0.1667, 0.0654], ["Ga", 0.0, 0.5, 0.1049], ["Ga", 0.1667, 0.8333, 0.1049], ["Ga", 0.0, 0.0, 0.1049], ["Ga", 0.1667, 0.3333, 0.1049], ["Ga", 0.3333, 0.6667, 0.1049], ["Ga", 0.3333, 0.1667, 0.1049], ["Ga", 0.5, 0.5, 0.1049], ["Ga", 0.6667, 0.8333, 0.1049], ["Ga", 0.5, 0.0, 0.1049], ["Ga", 0.6667, 0.3333, 0.1049], ["Ga", 0.8333, 0.6667, 0.1049], ["Ga", 0.8333, 0.1667, 0.1049], ["N", 0.1667, 0.6667, 0.1178], ["N", 0.3333, 1.0, 0.1178], ["N", 0.1667, 0.1667, 0.1178], ["N", 0.3333, 0.5, 0.1178], ["N", 0.5, 0.8333, 0.1178], ["N", 0.5, 0.3333, 0.1178], ["N", 0.6667, 0.6667, 0.1178], ["N", 0.8333, 1.0, 0.1178], ["N", 0.6667, 0.1667, 0.1178], ["N", 0.8333, 0.5, 0.1178], ["N", 0.0, 0.8333, 0.1178], ["N", 1.0, 0.3333, 0.1178], ["Ga", 0.1667, 0.6667, 0.1573], ["Ga", 0.3333, 1.0, 0.1573], ["Ga", 0.1667, 0.1667, 0.1573], ["Ga", 0.3333, 0.5, 0.1573], ["Ga", 0.5, 0.8333, 0.1573], ["Ga", 0.5, 0.3333, 0.1573], ["Ga", 0.6667, 0.6667, 0.1573], ["Ga", 0.8333, 1.0, 0.1573], ["Ga", 0.6667, 0.1667, 0.1573], ["Ga", 0.8333, 0.5, 0.1573], ["Ga", 0.0, 0.8333, 0.1573], ["Ga", 1.0, 0.3333, 0.1573], ["N", 0.0, 0.5, 0.1703], ["N", 0.1667, 0.8333, 0.1703], ["N", 0.0, 0.0, 0.1703], ["N", 0.1667, 0.3333, 0.1703], ["N", 0.3333, 0.6667, 0.1703], ["N", 0.3333, 0.1667, 0.1703], ["N", 0.5, 0.5, 0.1703], ["N", 0.6667, 0.8333, 0.1703], ["N", 0.5, 0.0, 0.1703], ["N", 0.6667, 0.3333, 0.1703], ["N", 0.8333, 0.6667, 0.1703], ["N", 0.8333, 0.1667, 0.1703], ["Ga", 0.0, 0.5, 0.2098], ["Ga", 0.1667, 0.8333, 0.2098], ["Ga", 0.0, 0.0, 0.2098], ["Ga", 0.1667, 0.3333, 0.2098], ["Ga", 0.3333, 0.6667, 0.2098], ["Ga", 0.3333, 0.1667, 0.2098], ["Ga", 0.5, 0.5, 0.2098], ["Ga", 0.6667, 0.8333, 0.2098], ["Ga", 0.5, 0.0, 0.2098], ["Ga", 0.6667, 0.3333, 0.2098], ["Ga", 0.8333, 0.6667, 0.2098], ["Ga", 0.8333, 0.1667, 0.2098], ["N", 0.1667, 0.6667, 0.2227], ["N", 0.3333, 1.0, 0.2227], ["N", 0.1667, 0.1667, 0.2227], ["N", 0.3333, 0.5, 0.2227], ["N", 0.5, 0.8333, 0.2227], ["N", 0.5, 0.3333, 0.2227], ["N", 0.6667, 0.6667, 0.2227], ["N", 0.8333, 1.0, 0.2227], ["N", 0.6667, 0.1667, 0.2227], ["N", 0.8333, 0.5, 0.2227], ["N", 0.0, 0.8333, 0.2227], ["N", 1.0, 0.3333, 0.2227], ["H", 0.3333, 1.0, 0.2433], ["H", 0.1667, 0.1667, 0.2433], ["H", 0.3333, 0.5, 0.2433], ["H", 0.5, 0.8333, 0.2433], ["H", 0.6667, 0.6667, 0.2433], ["H", 0.6667, 0.1667, 0.2433], ["H", 0.8333, 0.5, 0.2433], ["H", 0.0, 0.8333, 0.2433], ["H", 1.0, 0.3333, 0.2433], ["O", 0.43, 0.1101, 0.8643], ["La", 0.4909, 0.1106, 0.8076], ["La", 0.0331, 0.1951, 0.9348], ["O", 0.7905, 0.0874, 0.9202], ["La", 0.793, 0.9851, 0.6323], ["La", 0.7517, 0.8313, 0.7968], ["N", 0.8966, 0.3112, 0.9675], ["La", 0.644, 0.3894, 0.7503], ["O", 0.6243, 0.3101, 0.963], ["O", 0.2011, 0.2333, 0.6738], ["O", 0.8557, 0.5467, 0.8612], ["La", 0.2737, 0.0511, 0.6943], ["N", 0.1648, 0.8465, 0.6637], ["N", 0.3329, 0.1859, 0.799], ["O", 0.3239, 0.6769, 0.9631], ["O", 0.6164, 0.4279, 0.7024], ["O", 0.9606, 0.0969, 0.7925], ["O", 0.8675, 0.2146, 0.6575], ["N", 0.999, 0.0278, 0.6098], ["N", 0.1531, 0.4028, 0.6079], ["La", 0.6168, 0.0137, 0.7345], ["O", 0.5582, 0.0149, 0.9611], ["O", 0.4664, 0.657, 0.7145], ["La", 0.1092, 0.0273, 0.8161], ["O", 0.8496, 0.766, 0.6543], ["N", 0.1084, 0.3545, 0.7316], ["O", 0.9566, 0.8128, 0.7887], ["La", 0.6909, 0.8503, 0.9358], ["O", 0.3267, 0.655, 0.8523], ["La", 0.6782, 0.5057, 0.9311], ["O", 0.5956, 0.8515, 0.7685], ["O", 0.9524, 0.9872, 0.9631], ["La", 0.003, 0.4935, 0.8982], ["N", 0.888, 0.5207, 0.7605], ["O", 0.2085, 0.3288, 0.9652], ["O", 0.4718, 0.8464, 0.6509], ["N", 0.077, 0.6346, 0.7096], ["N", 0.1432, 0.7631, 0.9015], ["La", 0.1696, 0.4265, 0.8348], ["La", 0.6976, 0.2944, 0.6802], ["La", 0.0417, 0.8515, 0.6218], ["O", 0.7651, 0.9729, 0.701], ["N", 0.3313, 0.8295, 0.5915], ["La", 0.886, 0.5666, 0.8084], ["O", 0.8643, 0.6538, 0.6019], ["O", 0.4109, 0.4287, 0.8475], ["N", 0.7571, 0.3511, 0.9119], ["O", 0.6161, 0.1671, 0.7679], ["O", 0.1448, 0.4033, 0.9103], ["O", 0.8901, 0.7449, 0.7102], ["La", 0.6742, 0.5277, 0.6306], ["O", 0.4135, 0.386, 0.7428], ["O", 0.87, 0.5042, 0.6571], ["La", 0.2935, 0.8446, 0.8643], ["O", 0.3024, 0.0977, 0.6037], ["La", 0.3236, 0.751, 0.6918], ["La", 0.3554, 0.848, 0.9341], ["N", 0.6042, 0.5849, 0.7876], ["La", 0.1876, 0.2321, 0.761], ["La", 0.4316, 0.6045, 0.7624], ["O", 0.545, 0.5643, 0.9631], ["La", 0.031, 0.8576, 0.9342], ["La", 0.4308, 0.01, 0.6306], ["La", 0.8593, 0.0861, 0.8646], ["La", 0.3994, 0.4248, 0.6976], ["O", 0.6345, 0.8075, 0.6036], ["O", 0.1367, 0.0368, 0.7322], ["La", 0.9225, 0.3658, 0.6226], ["O", 0.7119, 0.1141, 0.8336], ["N", 0.4864, 0.7541, 0.9103], ["La", 0.2364, 0.2522, 0.6259], ["O", 0.1325, 0.0842, 0.9105], ["O", 0.5178, 0.5833, 0.6605], ["Zr", 0.978, 0.685, 0.68], ["O", 0.7941, 0.1422, 0.603], ["O", 0.4692, 0.4442, 0.9034], ["N", 0.9918, 0.4313, 0.8114], ["N", 0.8069, 0.2789, 0.7182], ["La", 0.7003, 0.2991, 0.8607], ["O", 0.0948, 0.164, 0.8519], ["La", 0.3099, 0.2269, 0.8794], ["La", 0.8466, 0.2313, 0.792], ["Zr", 0.47, 0.402, 0.8101], ["La", 0.5247, 0.6517, 0.871], ["La", 0.032, 0.7888, 0.7459], ["O", 0.1229, 0.8521, 0.8407], ["La", 0.3506, 0.5173, 0.9346], ["O", 0.2035, 0.8769, 0.9638], ["O", 0.6955, 0.3424, 0.6061], ["O", 0.7725, 0.8394, 0.8458], ["La", 0.6972, 0.748, 0.6929], ["Zr", 0.7238, 0.2181, 0.942], ["O", 0.2956, 0.4295, 0.7948], ["La", 0.918, 0.7672, 0.8695], ["O", 0.8637, 0.6606, 0.962], ["N", 0.7899, 0.7504, 0.9098], ["N", 0.4666, 0.4664, 0.607], ["N", 0.6321, 0.3467, 0.8158], ["La", 0.9772, 0.1854, 0.6976], ["O", 0.4618, 0.174, 0.662], ["La", 0.4169, 0.642, 0.6239], ["N", 0.4036, 0.9512, 0.7134], ["O", 0.9328, 0.315, 0.8676], ["Zr", 0.9843, 0.4519, 0.7326]]}, "definitions": "The barrier for holes is the channel's valence edge less the insulator's, and that for electrons is the insulator's conduction edge less the channel's. By our own rule, the glass's valence edge passes over one filled level for every 20 anions, which in oxides usually puts it 0.2 to 0.7 eV under the highest, and with nitrogen can put it further. Its conduction edge passes over up to as many empty levels that are spread over fewer than ten atoms.", "run_times": ["r²SCAN and HSE06 on the channel's crystal (4 atoms): 11 s on 16 vCPUs (Intel Xeon).", "melt, quench and vibrations of the glass with PET-MAD, 6 runs (94 atoms): 855 to 1,667 s each on 4 vCPUs (AMD EPYC, Intel Xeon).", "r²SCAN relaxation of the glass in the DFT code, 6 runs (94 atoms): 215 to 1,135 s each on 16 vCPUs (AMD EPYC, Intel Xeon).", "levels of the glass in the DFT code, once with HSE06 and twice with dielectric-dependent PBE0, 6 runs (94 atoms): 375 to 855 s each on 16 vCPUs (AMD EPYC, Intel Xeon).", "melt and quench of the insulator on the channel with PET-MAD, 10 runs (272 atoms): 730 to 1,645 s each on 16 vCPUs (AMD EPYC, Intel Xeon).", "r²SCAN relaxation of the stack in the DFT code, 10 runs (362 atoms): 528 to 1,368 s each on 16 vCPUs (AMD EPYC)."]}